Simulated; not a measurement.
{"property": "capture of carriers at a defect's level", "host": "zinc-blende InP", "formula": "InP", "space_group": "F-43m", "defect": "a vacancy of P", "symbol": "v_P", "level": "(+1/0)", "series": ["Capture at the levels of v_P in zinc-blende InP", "Capture at the (+1/0) level of v_P in zinc-blende InP, alone and with a neighbouring defect", "Capture at the (+1/0) level of defects on a site of P in zinc-blende InP", "Capture at the (+1/0) level of a vacancy on an anion's site, in several hosts"], "method": "Every value is calculated by DFT, and not measured, in our plane-wave PAW DFT code. Each is under its method's name: the screened hybrid HSE06; DD-r²SCAN, which is r²SCAN with a share of 1/ε∞ = 0.103 of unscreened exact exchange; the middle-range hybrid HISS; or plain r²SCAN, whose gap is too narrow. The cell has 216 sites, on r²SCAN's lattice, with one mean-value k-point and smooth cutoffs centred on 300 eV (HSE06 and HISS) and 360 eV (DD-r²SCAN and r²SCAN). Each charge's start came from a search of many sites, shapes and spins in r²SCAN and HSE06, on an earlier build. HSE06 relaxed those starts. To find two states that a downhill path joins, one charge's structure is then given the other charge and relaxed. Each method relaxed both states at those spins, and followed each along the line through the minima, with closed shells kept unpolarised. Lower electronic states were searched for at both minima's structures, and not at the other points. The points take a looser SCF tolerance than the default, which moved a test's energy by under 0.2 meV. Where the carrier leaves its orbital on the defect, the difference of the two curves is extended as a straight line. Levels have Kumagai and Oba's correction (Phys. Rev. B 89, 195205), and count from that method's own band edges. The ions beyond the cell are added, as a second vibration that a point charge displaces, to the relaxation energies, Huang–Rhys factors, light, barriers and cross-sections. Cross-sections follow Alkauskas, Yan and Van de Walle (Phys. Rev. B 90, 075202), on each method's anharmonic curves. All take HSE06's electron–phonon coupling with the bands within 26 meV of the edge, uncorrected for the cell's charge, and a point charge's Sommerfeld factor at HSE06's harmonic mean mass. That analysis is by our own code. There is no spin–orbit coupling, dispersion term, vibrational entropy or narrowing of the gap by vibrations.", "lab_check": {"result": "This kind missed most of the marks that were set before it was compared with measurements. Only its levels passed. The figures are HSE06's, mostly for Si, Ge and GaN, and no gate oxide or silicon nitride was checked.", "levels": "Passed in HSE06 and DD-r²SCAN, and missed in the other two. 55 of 57 were found, and missed by 0.13 eV on average (10% of the gap), and by up to 0.67. DD-r²SCAN's missed by 0.13, HISS's by 0.18 and r²SCAN's by 0.28. Differences within a host missed by 0.14 eV, which is 90% of their mean size, though those over 0.2 eV had the right sign in 93% of pairs. The only three in oxides (Ga₂O₃ and ZnO) were all about 0.4 eV too shallow (34 to 71% of their depth). HSE06's gaps of GaN and AlN are 8% too narrow, and the other hybrids' 5 to 16% too wide. Oxides' gaps may be further off.", "relaxation_energies": "Missed. 20 were too large by 0.17 eV on average (53% of the measured mean), as an offset and not a factor, and the other hybrids' were larger still. In GaN about 0.07 eV of that comes from how the measured ones are defined. Changes within a host were good to 28%, and those over 0.1 eV had the right sign in 96% of pairs. Ten phonon energies were 37% too low, largely as they leave out the ions beyond the cell.", "light": "Missed. All 16 energies were too low, by 0.45 eV on average (17%; DD-r²SCAN's missed by 12% and HISS's by 11%) and by up to 1.3 in ZnO, though changes over 0.2 eV within a host all had the right sign. Ten widths in GaN were within 11% on average, but their order was unreliable.", "cross_sections": "Missed badly. 30 of 44 got a value. The 16 that release under three times their relaxation energy were off by a median factor of 10, and by up to 10⁵. The other 14 were off by a median factor of about 6,000, and by up to 10¹⁰ or more, nearly all too low, as were all 7 at attractive centres.", "barriers": "Missed. The cross-sections' own had a value for only 11, which missed by 0.02 eV on average, or as much as their size. Of the 16 classical barriers on the curves, 8 were under 0.1 eV, and the rest were 0.12 to 2.3 eV. So a high barrier or a small cross-section here doesn't show that the real capture is slow."}, "known_error": "A random sample, of 69 levels of 25 defects, was repeated in HSE06 in a cell about twice as large, at one k-point. In gaps over 2 eV the levels moved by 0.3% of the gap on average, the relaxation energies by 1.5% of their mean and the barriers by 5% of theirs. In narrower gaps those were 1.3%, 7% and 27%, the last mostly in a few cases. Cross-sections typically moved under twofold, but at worst by over 10⁵ (in Ge). By the later, fuller set of those repeats, about one in nine distances between the minima, and one in seven Huang–Rhys factors, moved by 10% or more. Searching 26 crossings in all coordinates changed their barriers by about 20% of their mean, and lowered 5 by over 0.1 eV. In a small cell, VASP's HSE06 repeated 172 sums of the two relaxation energies to 0.3% of their mean in the wider gaps, and to 0.5% in the narrower. In one more it ended in another electronic state, and was 55% higher. A barrier that rests on an extended curve is rough. Searching 61 defects again, with three times the random moves, found a lower state at 7 of their 183 stable charges (4%).", "definitions": "Q is the mass-weighted distance along the straight line from the higher charge's minimum (x = 0) to the lower's (x = 1). A charge's relaxation energy is its energy at the other's structure above its own minimum. Its phonon energy is from the cell's curvature along Q about that minimum, and its Huang–Rhys factor counts the phonons in its relaxation. A barrier on the curves is the least classical energy at which the two states meet, with the carrier at its band's edge. Tunnelling or a crossing off the line can make a real activation energy far lower, and a repulsive centre's field adds to it. Marcus's is (released − λ)²/4λ, for the mean relaxation energy λ, where the two are within twofold. A capture is inverted if it releases more than the final charge's relaxation energy. Light's energies are vertical ones, between the level and that band's edge. They're given where they lie in the gap and both charges keep the carrier on the defect, and don't show that it glows. A width is at half height, for a Gaussian. It takes one vibration along the line for all those in the cell, and so is narrower than they would give wherever soft and stiff ones both take part. A cross-section is for direct capture by many phonons alone, into one final structure, and is the coefficient over √(3kT/m), with the density-of-states mass. It leaves out capture through excited or hydrogen-like states, other vibrations, Auger capture and light, so a real one can be far larger. The carrier is taken to be in its band, though many oxides trap holes by themselves. A host's atom between the sites, with an empty site beside it, has sometimes just swung aside by about 1 Å, with its bonds whole. A small v is a vacancy.", "notes_with_values_in_HSE06_unless_they_name_another_method": ["Some of these results are doubtful; see the notes after them."], "band_gap_eV": {"HSE06": 1.35, "DD-r²SCAN": 1.48, "HISS": 1.73, "r²SCAN": 1.03}, "level_above_valence_band_eV": {"HSE06": 1.22, "DD-r²SCAN": 1.18, "HISS": 1.47, "r²SCAN": 0.87}, "distance_between_the_minima_u½Å": {"HSE06": 6.76, "DD-r²SCAN": 6.81, "HISS": 6.28, "r²SCAN": 11.0}, "longest_move_of_an_atom_Å": {"HSE06": 0.57, "DD-r²SCAN": 0.58, "HISS": 0.53, "r²SCAN": 0.67}, "part_of_each_relaxation_energy_from_ions_beyond_the_cell_eV": 0.03, "states": [{"charge": 1, "net_spin_μB": 0, "structure_in_HSE06": "A 4-fold site of P is empty. Of the host's other atoms, these have drawn together: In–In from 4.18 to 3.36 Å.", "relaxation_energy_eV": {"HSE06": 0.35, "DD-r²SCAN": 0.35, "HISS": 0.39, "r²SCAN": 0.46}, "phonon_energy_meV": {"HSE06": 8, "DD-r²SCAN": 8, "HISS": 9, "r²SCAN": 7}, "Huang_Rhys_factor": {"HSE06": 40.0, "DD-r²SCAN": 40.0, "HISS": 40.0, "r²SCAN": 65.0}}, {"charge": 0, "net_spin_μB": 1, "structure_in_HSE06": "A 4-fold site of P is empty. Of the host's other atoms, these have drawn together: In–In from 4.18 to 3.23 Å.", "relaxation_energy_eV": {"HSE06": 0.44, "DD-r²SCAN": 0.48, "HISS": 0.47, "r²SCAN": 0.45}, "phonon_energy_meV": {"HSE06": 9, "DD-r²SCAN": 10, "HISS": 10, "r²SCAN": 7}, "Huang_Rhys_factor": {"HSE06": 45.0, "DD-r²SCAN": 48.0, "HISS": 44.0, "r²SCAN": 64.0}}], "electron_capture": {"reaction": "v_P(+1) + e⁻ → v_P(0)", "centre": "attractive", "energy_released_eV": {"HSE06": 0.13, "DD-r²SCAN": 0.3, "HISS": 0.26, "r²SCAN": 0.16}, "barrier_on_the_curves_eV": {"HSE06": 0.05, "DD-r²SCAN": 0.02, "HISS": 0.02, "r²SCAN": 0.06}, "Marcus's_barrier_eV": {"HSE06": 0.05, "DD-r²SCAN": 0.01, "HISS": 0.02, "r²SCAN": 0.05}, "absorbed_light_that_frees_the_carrier_eV": {"HSE06": 0.48, "DD-r²SCAN": 0.65, "HISS": 0.65, "r²SCAN": 0.62}, "doubts_on_the_cross_section": "An attractive centre often captures much faster through its hydrogen-like states.", "direct_multiphonon_cross_section_at_300_K_cm²": {"HSE06": 2.7e-15, "DD-r²SCAN": 1.9e-14, "HISS": 1.1e-14}, "its_range_among_the_hybrids_in_decades": 0.8, "in_HSE06": {"coupling_eV_per_u½Å": 0.0099, "coupling_taken_at": "v_P(0)", "Sommerfeld_factor_at_300_K": 3.8, "coefficient_at_300_K_cm³_per_s": 1.1e-07, "cross_section_cm²": {"150 K": 1e-15, "450 K": 3.1e-15}, "its_activation_energy_near_300_K_eV": 0.02}}, "hole_capture": {"reaction": "v_P(0) + h⁺ → v_P(+1)", "centre": "neutral", "energy_released_eV": {"HSE06": 1.22, "DD-r²SCAN": 1.18, "HISS": 1.47, "r²SCAN": 0.87}, "barrier_rests_on_an_extended_curve_in": "HSE06 and DD-r²SCAN", "barrier_on_the_curves_eV": {"HSE06": 1.36, "DD-r²SCAN": 1.43, "HISS": 1.9, "r²SCAN": 0.4}, "Marcus's_barrier_eV": {"HSE06": 0.43, "DD-r²SCAN": 0.36, "HISS": 0.63, "r²SCAN": 0.1}, "emitted_light_eV": {"HSE06": 0.87, "DD-r²SCAN": 0.83, "HISS": 1.08, "r²SCAN": 0.41}, "its_width_at_0_K_eV": {"HSE06": 0.13, "DD-r²SCAN": 0.13, "HISS": 0.14, "r²SCAN": 0.12}, "doubts_on_the_cross_section": "In HSE06 the capture releases over three times its relaxation energy, where one vibration gives far too little, and other routes usually take over.", "direct_multiphonon_cross_section_at_300_K_cm²": {"HSE06": "under 1e-24", "DD-r²SCAN": "under 1e-24", "HISS": "under 1e-24"}, "in_HSE06": {"coupling_eV_per_u½Å": 0.0058, "coupling_taken_at": "v_P(+1)", "Sommerfeld_factor_at_300_K": 1.0}}, "agreement_between_methods": {"the_level_lies": {"in the gap's upper half": "HSE06, DD-r²SCAN, HISS and r²SCAN"}, "the_lower_barrier_on_the_curves_is": {"the electron's": "HSE06, DD-r²SCAN, HISS and r²SCAN"}, "the_electron's_capture_is": {"not inverted": "HSE06, DD-r²SCAN, HISS and r²SCAN"}, "the_hole's_capture_is": {"inverted": "HSE06, DD-r²SCAN, HISS and r²SCAN"}, "range_of_λ_among_the_hybrids_as_percent_of_its_mean": 8}, "atoms_in_HSE06": {"orbital_that_takes_the_carrier": "By Löwdin's projections at x = 0.4 and one k-point, which can make like atoms differ, it has 37% on In4 (mostly p), 5% on In1 (mostly p) and 5% on In2 (mostly p), and 10% on the half of the atoms that is furthest from the defect.", "bonds_and_near_distances_that_change_most_Å_from_+1_to_0": ["In4–In3 4.800 → 4.220", "In4–In2 4.264 → 3.794", "In4–In1 4.263 → 3.805", "In2–In1 3.365 → 3.233", "P4–In4 2.497 → 2.610", "In4–P3 2.503 → 2.589", "In4–P2 2.503 → 2.588", "In5–P2 2.593 → 2.554", "In2–P1 2.654 → 2.693"], "shortest_distances_between_a_vacancy's_neighbours_Å": ["In–In 3.36 → 3.23 (4.18 in the perfect crystal)", "In–In 4.26 → 3.79 (4.18 in the perfect crystal)", "In–In 4.26 → 3.81 (4.18 in the perfect crystal)", "In–In 4.21 → 4.20 (4.18 in the perfect crystal)", "In–In 4.21 → 4.20 (4.18 in the perfect crystal)", "In–In 4.80 → 4.22 (4.18 in the perfect crystal)"], "columns": "atom | place at x = 0, in Å from the defect's middle | move to x = 1, in Å | moments at x = 0 and 1, in μB | Bader charges likewise", "nearest_atoms": ["In1 | -1.40 1.19 1.19 | -0.05 -0.05 -0.04 | 0.00 0.07 | 0.66 0.68", "In2 | -1.40 -1.19 -1.19 | -0.04 0.04 0.05 | 0.00 0.07 | 0.66 0.68", "In3 | 1.65 1.68 -1.68 | 0.03 -0.06 0.06 | 0.00 0.02 | 0.88 0.89", "In4 | 1.68 -1.71 1.71 | -0.26 0.36 -0.36 | 0.00 0.33 | 0.90 0.63", "P1 | -0.05 -2.81 -2.81 | -0.01 0.02 0.04 | 0.00 0.00 | -0.96 -0.97", "P2 | 2.97 -2.97 -0.03 | -0.01 0.02 0.04 | 0.00 0.06 | -0.97 -0.98", "P3 | 2.97 0.03 2.97 | -0.01 -0.04 -0.02 | 0.00 0.06 | -0.97 -0.98", "P4 | -0.04 -2.99 2.99 | 0.07 0.07 -0.07 | 0.00 0.04 | -0.97 -0.98", "In5 | 4.46 -4.46 1.49 | -0.02 0.03 -0.01 | 0.00 0.02 | 0.98 0.98"]}, "curves_in_HSE06": {"columns": "x | Q in u½Å | the cell's energy in eV above its own minimum, of v_P(+1) | of v_P(0). Brackets mark a point that the curve leaves out, as one charge's electrons are changing their state there or before it, and a dash one that wasn't obtained.", "points": ["-2.10 | -14.18 | 2.172 | –", "-1.57 | -10.63 | 1.170 | –", "-1.05 | -7.09 | 0.487 | –", "-0.52 | -3.54 | 0.112 | (0.662)", "0.00 | 0.00 | 0.000 | 0.411", "0.20 | 1.35 | 0.014 | 0.279", "0.40 | 2.70 | 0.055 | 0.163", "0.60 | 4.05 | 0.121 | 0.074", "0.80 | 5.40 | 0.211 | 0.019", "1.00 | 6.76 | 0.325 | 0.000", "1.52 | 10.30 | 0.749 | 0.132", "2.05 | 13.84 | 1.383 | 0.537", "2.57 | 17.39 | (2.237) | 1.210", "3.10 | 20.93 | (3.280) | 2.119"]}, "host_crystal": {"primitive_cell_Å": ["2.9534 -2.9534 0.0000", "-2.9534 0.0000 -2.9533", "2.9534 2.9534 0.0000"], "supercell_matrix": [[-3, -6, -3], [-3, 0, 3], [-3, 0, -3]], "nearest_image_Å": 17.7, "means_over_directions_in_r²SCAN": {"optical_permittivity": 9.74, "static_permittivity": 12.7, "mean_longitudinal_optical_phonon_meV": 42}, "masses_of_one_band_and_valley_in_HSE06": {"electron": {"density_of_states": 0.081, "harmonic_mean": 0.081}, "hole": {"density_of_states": 0.68, "harmonic_mean": 0.17}}}, "notes_on_the_results": {"notes_with_values_in_HSE06_unless_they_name_another_method": ["v_P(0) is never the lowest charge (a negative U), by at least 0.14 eV: +1 and -1 are equal at 1.08 eV from the valence band's edge.", "In r²SCAN an atom ended over 0.25 Å from its start, so the values are for another structure than HSE06's.", "In r²SCAN an atom moves by over 0.6 Å, so one straight vibration describes the change only roughly.", "In this host bonds that should be equal can come out slightly unequal. "]}, "run_times": ["HSE06 relaxation and search for lower electronic states in our DFT code, 3 runs (215 atoms): 30 to 38 s each on one H200.", "HSE06 in our DFT code: both charges' relaxations, the points of both curves, and the searches for lower electronic states (215 atoms): 253 s on one H200.", "HSE06 relaxation of the perfect supercell, and band edges in the primitive cell, in our DFT code (216 atoms): 16 s on one H200.", "HSE06 electron–phonon couplings with the band edges in our DFT code (215 atoms): 206 s on one H200.", "DD-r²SCAN in our DFT code: both charges' relaxations, the points of both curves, and the searches for lower electronic states (215 atoms): 357 s on one H200.", "DD-r²SCAN relaxation of the perfect supercell, and band edges in the primitive cell, in our DFT code (216 atoms): 21 s on one H200.", "HISS in our DFT code: both charges' relaxations, the points of both curves, and the searches for lower electronic states (215 atoms): 345 s on one H200.", "HISS relaxation of the perfect supercell, and band edges in the primitive cell, in our DFT code (216 atoms): 27 s on one H200.", "r²SCAN in our DFT code: both charges' relaxations, the points of both curves, and the searches for lower electronic states (215 atoms): 2,741 s on 32 vCPUs (Intel Xeon).", "r²SCAN relaxation of the perfect supercell, and band edges in the primitive cell, in our DFT code (216 atoms): 27 s on 32 vCPUs (AMD EPYC)."]}